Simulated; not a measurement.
{"material": "amorphous Zr₆₄Si₃₆ oxide", "nominal_atomic_percent": {"O": 66.67, "Si": 12.0, "Zr": 21.33}, "how_its_cells_were_made": "The learned potential PET-MAD-S 1.6 cooled 6 melts of about 100 atoms (starting temperature 3700 to 4100 K) at 82 to 90 K/ps, with its pressure corrected to DFT's, to 45% of their starting temperature, and then to 300 K in a few ps. VASP, in r²SCAN+rVV10 without spin, then relaxed each glass's atoms and volume at 0 K. Springs kept the hot anions from pairing. So fast a quench leaves more disorder than a real glass has, and the composition may really crystallise or unmix.", "cell": "Number 1 of 6. One cell's values scatter about the glass's.", "atoms_in_the_cell": {"O": 66, "Si": 12, "Zr": 21}, "structure": {"method": "A learned potential's quench, last relaxed in r²SCAN+rVV10 by our DFT code.", "cubic_cell_side_angstrom": 10.719, "positions_angstrom": {"O": [[6.62, 4.78, 10.32], [1.84, 4.15, 4.68], [2.28, 8.84, 2.43], [9.15, 8.32, 2.07], [4.73, 4.51, 8.52], [2.61, 3.94, 7.03], [4.47, 9.99, 2.92], [6.55, 2.49, 8.74], [10.09, 1.96, 4.8], [2.6, 9.87, 10.37], [0.05, 9.61, 0.55], [8.93, 3.94, 3.21], [1.81, 1.07, 2.25], [8.16, 1.5, 3.49], [9.38, 1.36, 8.73], [2.52, 8.97, 7.67], [0.42, 3.15, 2.84], [7.8, 2.15, 6.55], [10.71, 5.68, 1.55], [5.45, 8.63, 5.49], [7.11, 5.26, 4.6], [6.75, 9.7, 9.85], [9.92, 1.53, 1.79], [1.24, 1.71, 7.56], [0.68, 10.32, 8.73], [9.05, 9.42, 8.94], [4.83, 8.89, 8.25], [6.61, 10.31, 7.12], [6.35, 3.21, 3.07], [1.99, 7.13, 0.17], [6.41, 0.3, 4.74], [2.92, 7.06, 4.94], [2.22, 5.78, 2.73], [1.39, 3.35, 0.63], [7.12, 7.79, 7.86], [2.22, 1.64, 5.25], [0.16, 7.26, 3.75], [8.69, 5.64, 8.88], [7.32, 7.24, 0.11], [7.29, 5.48, 1.97], [2.18, 4.73, 9.4], [7.05, 7.9, 3.59], [0.9, 1.25, 10.63], [3.05, 6.56, 7.99], [5.2, 2.77, 6.28], [10.26, 4.8, 5.49], [9.92, 10.42, 6.63], [7.38, 10.08, 2.01], [1.41, 9.8, 5.08], [7.25, 4.42, 7.34], [9.27, 3.73, 10.6], [4.52, 8.36, 0.74], [4.41, 7.15, 2.79], [8.83, 7.17, 5.9], [4.23, 1.72, 3.61], [4.94, 6.75, 9.76], [5.33, 6.38, 6.67], [0.43, 7.32, 6.86], [8.91, 9.58, 4.35], [4.19, 4.79, 0.81], [4.32, 4.89, 4.12], [3.98, 10.58, 5.99], [9.86, 7.35, 10.63], [3.48, 2.29, 9.55], [10.48, 3.86, 7.85], [5.72, 1.77, 0.85]], "Si": [[6.52, 2.96, 7.14], [3.88, 8.67, 2.19], [7.34, 4.44, 3.24], [3.23, 4.96, 8.13], [1.1, 10.37, 10.33], [6.44, 9.19, 8.37], [8.05, 9.02, 3.04], [3.45, 6.16, 3.73], [5.56, 10.22, 5.84], [9.58, 2.37, 3.2], [0.74, 2.06, 1.5], [9.83, 10.61, 8.26]], "Zr": [[0.33, 5.1, 3.6], [2.01, 10.69, 6.81], [5.22, 3.13, 10.25], [0.74, 3.1, 6.04], [9.85, 5.91, 7.17], [6.41, 5.96, 8.55], [8.71, 3.26, 8.84], [8.42, 8.98, 0.09], [1.65, 2.72, 9.27], [6.88, 7.03, 5.4], [3.83, 7.81, 6.54], [6.14, 1.21, 2.69], [5.61, 6.39, 0.91], [2.2, 5.2, 0.71], [0.43, 7.8, 1.58], [8.8, 5.67, 0.33], [8.44, 0.72, 5.36], [3.38, 8.18, 9.6], [2.74, 0.22, 3.69], [10.51, 8.43, 5.33], [3.76, 3.16, 4.96]]}}, "density": {"method": "The volume that VASP's r²SCAN+rVV10 gave after the learned potential's quench.", "known_error": "It was 4% from the measured density (root mean square) in 45 oxide glasses and dense films.", "g_per_cm3": 4.46}, "thermal_conductivity": {"method": "Calculated by the harmonic theory of Allen and Feldman, in r²SCAN+rVV10 without spin, by our plane-wave PAW DFT code. That relaxed the cell's atoms again at its volume, to 0.003 eV/Å, and found its force constants by perturbation theory, at 500 eV and Γ. They were interpolated to 4×4×4 wavevectors, with the long-ranged forces of the Born charges. A mode's diffusivity sums its couplings to the others by the heat flux, and we gave that sum's delta function a Gaussian's standard deviation of 1.3 meV, which is four spacings of the lower half of the modes. The modes have Bose–Einstein statistics, and the structure is frozen at every temperature. Anharmonicity, the long free paths of sound waves, any electrons' heat and a film's interfaces are left out.", "known_error": "It usually reads low, and it failed its check on films. For about 55 bulk oxide glasses at room temperature, it gave a median 0.8 of the measured value, and 0.65 to 1.1 for eight in ten. About a quarter of those were measured as diffusivities, which we multiplied by our own heat capacities. For 19 oxide and nitride films the median was 0.8 too, but that range was 0.5 to 1.6, and it predicted the changes between one laboratory's films no better than assuming none. In–Zn and In–Ga–Zn oxides read 0.45 to 0.75, and no oxide of Hf or Zr could be checked. Other temperatures are nearly unchecked, and the cold values can be much lower still, as Si₃N₄'s was at 100 K.", "at_300_k_w_per_m_k": 0.868, "along_x_y_and_z_at_300_k_w_per_m_k": [0.846, 0.861, 0.896], "by_temperature_w_per_m_k": {"100 K": 0.426, "150 K": 0.596, "200 K": 0.717, "250 K": 0.804, "300 K": 0.868, "400 K": 0.95, "500 K": 0.999, "600 K": 1.03}}, "dielectric_response": {"method": "Perturbation theory in r²SCAN+rVV10 by our DFT code, on a shifted 2×2×2 mesh, with the ions' part from the harmonic modes at Γ. One soft mode can dominate that part in a cell.", "known_error": "These weren't themselves checked against measurements. In 356 oxide cells both constants were a median 2% above those of a method in VASP, whose static constant erred by about 25% against measured oxides. That one was 1.6 to 1.8 times too high for five of nine films with much La or Zr, and only 0.4 to 0.6 of the four highest measured constants, those of Nb₂O₅, SrTa₂O₆, LaLuO₃ and a bismuth borate.", "electronic_dielectric_constant": 3.83, "static_dielectric_constant": 14.9, "mean_born_charges_e": {"O": -2.23, "Si": 3.63, "Zr": 4.93}}, "run_times": ["r²SCAN+rVV10 relaxation, perturbation theory with a field and Allen–Feldman sums in our DFT code (99 atoms): 478 s on 16 vCPUs (AMD EPYC)."]}